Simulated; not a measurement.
{"formula": "ZrNiRuIn", "space_group": "F-43m", "property": "optical response and colour of a metal", "method": {"name": "r²SCAN", "program": "dft", "known_error": "In our tests on 21 metals, its reflectance near 633 nm missed the measured one by 4 percentage points in the median, but by 19 to 28 in copper, TiN and AuAl₂, and in an earlier test by 38 in VN."}, "notes": ["The spectrum is that of independent particles, without local fields or spin–orbit coupling. The free electrons' damping isn't calculated, but taken as 0.1 eV. The transitions between bands are smeared by 0.1 eV, and their lifetimes, which would smooth peaks and dips, are left out.", "A reflectance is a flat surface's at normal incidence, and the colour is that of its mirror reflection in daylight. They and ε are means over polarisations. The film is free-standing and has that mean ε, and the sunlight is AM1.5G. The sphere is far smaller than the wavelength, and a value for a range is a mean over photon energy. The dip is the lowest clear local minimum from 390 to 750 nm, and its place is only rough.", "These are the figures of the magnetic order that is given, and can change much with that order. The plasma energy and colour can be far off if the moments are false.", "The lowest plasmon is taken as the first energy at which ε₁ rises through zero with an ε₂ under 2, or under 5 if that zero is sharp. The strongest peak of energy loss can lie far higher. Over 8 eV ε₁ often grazes zero, so the plasmon can be many eV wide, and another zero could have counted. Its energy hasn't been tested against measurement."], "caution": "The crystal's structure or ground state is in some doubt; see the notes after the results.", "structure": {"cell": {"a": 6.389}, "sites": [["Zr", "4a", 0, 0, 0], ["Ni", "4c", 0.25, 0.25, 0.25], ["Ru", "4d", 0.75, 0.75, 0.75], ["In", "4b", 0.5, 0.5, 0.5]], "relaxed_in": "r²SCAN", "starting_structure": "a calculated one from the Open Quantum Materials Database"}, "values": {"unscreened_plasma_energy_of_free_electrons_eV": 3.6, "lowest_plasmon_eV": 14.22, "interband_onset_eV": null, "reflectance_percent": {"450 nm": 46, "550 nm": 51, "633 nm": 47, "650 nm": 47}, "permittivity_at_633_nm": {"ε1": 9.1, "ε2": 18}, "dip_in_reflectance": {"wavelength_nm": 400, "reflectance_percent": 43}, "interband_ε2": {"0.5 eV": 47, "0.75 eV": 37, "1 eV": 17, "1.25 eV": 25, "1.5 eV": 21, "2 eV": 19, "3 eV": 14, "5 eV": 9.1}, "colour_CIELAB": {"L*": 76, "a*": -4, "b*": 3, "C*": 5}, "sunlight_absorbed_by_an_opaque_piece_percent": 48, "daylight_through_a_10_nm_film_percent": 21, "absorption_of_a_small_sphere_in_water_um2_per_um3": {"400 to 700 nm": 12, "700 to 1350 nm": 5.3}, "mean_interband_ε2_from_800_to_2500_nm": 28}, "ground_state": {"method": "r²SCAN", "program": "dft", "energy_above_hull_meV_per_atom": 80, "magnetic_order": "ferromagnetic", "kind_of_order_is_decided_in_this_method": false}, "notes_on_the_results": {"notes": ["The mean ε₁ first rises through zero at 0.95 eV, but with an ε₂ of 19 that is too damped to count as a plasmon. The lowest zero that is sharp, or has little loss, is the plasmon at 14.22 eV.", "Up to 8 eV, the mean ε₂ of the transitions between bands has local peaks of 48 at 0.6 eV, 26 at 1.3 eV, 21 at 4.0 eV and 8.1 at 6.1 eV. It is already over 1 at 0.3 eV, the lowest energy that is looked at, so no onset is given. A clear window, in which it stays under 1 just above the plasmon, is looked for only where the plasmon lies under 5 eV.", "Between 0.5 and 5 eV, a small sphere of it in water absorbs with its most prominent peak at 2.76 eV, where its cross-section for each volume is 18 μm² per μm³ and ε is 2.4 + 14i. By 5 eV that cross-section has risen further, to 59. The sphere's plasmon needs ε₁ near −3.5 and a small ε₂.", "The remaining notes are on the crystal's structure and ground state.", "The magnetic order is undecided, since the lowest states are too close to rank with confidence. DFT often gives a metal weak moments that the real one lacks, so this one's may not be real."]}, "run_times": {"this_property": ["r²SCAN single point with independent-particle optics (4 atoms, 3,456 k-points, 67 bands, k·p interpolation between the k-points, spin-polarised): 2.1 min on 4 vCPUs (Intel Xeon)."]}}